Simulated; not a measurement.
{"formula": "V2OF5", "space_group": "C2", "property": "orbital make-up of the electronic states", "method": {"name": "r²SCAN+U (U = 1 eV on V), with Löwdin's projections of the states", "program": "our DFT code", "known_error": "In our tests on eleven compounds of Cr to Ni, VASP's U, which acts on other orbitals than our DFT code's, gave the d states 1 to 9 points more of the valence edge, in one made the lowest empty state another band's, and moved the d states' centre up by up to 0.4 eV and the anion's p down by up to 0.6 in the five where those were compared, while another choice of orbitals often changes a share by 10 to 60% of itself."}, "notes": ["Our DFT code projects the states on free atoms' orbitals, made orthogonal by Löwdin's method, and our own script averages over energy, so counts and shares are approximate.", "A shell's centre is the mean energy of the middle 80% of its filled states, over all its element's atoms, and its marks are the means around their 10% and 90% points. Its count includes its share of the bonds, so a formally empty shell has one too.", "What a shell has below the lowest energy that is counted, as in the 2s bands of N, O and F, is left out, so its count can be short.", "Energies are from the valence-band top, and states are counted down to −12 eV. A shell may have gaps between its marks, so its centre is a mean and needn't be a level. Weight in a distant band can pull a mark far out, and the centre too.", "The U lowers the filled states of the shell that it acts on and raises the empty ones, so these figures depend on its size.", "The shares of the highest filled and the lowest empty state are means over any states that are degenerate with them. Those within 0.3 eV can differ, since a flatter band nearby can outweigh that state.", "The rest of the states lies in shells that aren't named, such as most elements' outer s, or in no orbital, as between the atoms. Most metals' empty p shells aren't projected on, so their neighbours' counts and shares take in part of that weight.", "The remaining notes are on the crystal's structure and ground state.", "In our tests on five chlorides and bromides, the gap in r²SCAN with a U was up to 1.5 eV too narrow. We have tested no fluoride, whose gap may be several eV too narrow.", "r²SCAN+U can choose the wrong magnetic order, or give one to a crystal that really has none."], "caution": "The crystal's structure or ground state is in some doubt; see the notes after the results.", "values": {"filled_shells": {"V 3d": {"electrons_per_atom": 2.9, "centre_eV": -3.15, "lower_mark_eV": -6.6, "upper_mark_eV": -0.2}, "O 2p": {"electrons_per_atom": 4.6, "centre_eV": -3.87, "lower_mark_eV": -5.8, "upper_mark_eV": -2.8}, "F 2p": {"electrons_per_atom": 5.6, "centre_eV": -4.99, "lower_mark_eV": -6.7, "upper_mark_eV": -3.5}}, "shares_within_0.3_eV_of_the_valence_band_top_percent": {"V 3d": 80, "F 2p": 16, "O 2p": 2, "the rest": 1}, "shares_within_0.3_eV_of_the_conduction_band_bottom_percent": {"V 3d": 85, "F 2p": 11, "O 2p": 2, "the rest": 2}, "shares_of_the_highest_filled_state_percent": {"V 3d": 78, "F 2p": 17, "O 2p": 3, "the rest": 2}, "shares_of_the_lowest_empty_state_percent": {"V 3d": 86, "F 2p": 9, "O 2p": 4, "the rest": 2}, "other_spins_edge_below_the_valence_band_top_eV": 2.79, "other_spins_edge_above_the_conduction_band_bottom_eV": 1.08, "top_and_bottom_have_opposite_spins": false}, "structure": {"cell": {"a": 8.891, "b": 5.13, "c": 9.35, "beta": 108.95}, "sites": [["V", "4c", 0.1112, 0, 0.3672], ["V", "4c", 0.1231, 0.5261, 0.871], ["O", "4c", 0.0324, 0.821, 0.7441], ["F", "2a", 0, 0.6165, 0], ["F", "2b", 0, 0.1281, 0.5], ["F", "4c", 0.0532, 0.3207, 0.2491], ["F", "4c", 0.2003, 0.2088, -0.0014], ["F", "4c", 0.2089, 0.7309, 0.5097], ["F", "4c", 0.2418, 0.4189, 0.7443]], "relaxed_in": "r²SCAN+U (U = 1 eV on V)", "starting_structure": "a calculated one from the Alexandria database"}, "ground_state": {"method": "r²SCAN+U", "program": "our DFT code", "energy_above_hull_meV_per_atom": 0, "magnetic_order": "ferromagnetic", "kind_of_order_is_decided_in_this_method": false}, "notes_on_the_results": {"notes": ["The remaining notes are on the crystal's structure and ground state.", "The magnetic order is undecided, since the lowest states are too close to rank with confidence.", "The electrons with a U may settle in several states, and this is the lowest that a search found in this cell."]}, "run_times": {"this_property": ["Our DFT code, r²SCAN+U single point with density of states (16 atoms, 6×6×6 k-mesh, 13×13×13 k-mesh for the density of states, spin-polarised): 6.6 min on 16 vCPUs (Intel Xeon)."]}}